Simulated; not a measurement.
{"formula": "KCu3Te2", "space_group": "C2/m", "property": "point defect", "of": {"defect": "K on Cu's site", "site": ["Cu", "4i", 0.3004, 0, 0.5227]}, "method": {"name": "r²SCAN supercell at one k-point, searched from several starting structures in PBEsol, corrected for its size, and set against HSE06's band edges", "program": "VASP 6.6.1, with our DFT code for the band edges and the permittivity, and pydefect 0.10.1 for the correction", "known_error": "This sort of defect wasn't checked systematically, but donors' levels deeper than 0.1 eV were 0.4 eV from measured ones on average, and anion vacancies' 0.6 eV; formation energies were 0.5 eV off for Schottky and Frenkel pairs, nearly all in halides, and a like calculation of neutral oxygen vacancies was 0.8 eV off."}, "notes": ["The band edges are HSE06's, by our DFT code, 1.4 eV apart. Aligned by the mean electrostatic potential, HSE06's valence-band top lies 0.41 eV below r²SCAN's, and its conduction-band bottom 0.07 eV above r²SCAN's, whose gap is 0.88 eV with the supercell's settings. These values leave out spin–orbit coupling, which narrows the ground state's gap by 0.06 eV. Unless it is said below, a deep level stays put while those edges move, so its depth changes by that edge's shift.", "An electron that might trap itself beside it wasn't sought.", "The remaining notes are on the crystal's structure and ground state.", "r²SCAN puts Cu's and Ag's filled d levels too high, so such a compound's gap is typically 0.6 to 1.1 eV too narrow, and can close."], "caution": "Some of these results are doubtful; see the notes after them.", "structure": {"cell": {"a": 16.455, "b": 4.233, "c": 8.694, "beta": 111.02}, "sites": [["K", "4i", 0.1312, 0, 0.0438], ["Cu", "4i", 0.0863, 0, 0.4147], ["Cu", "4i", 0.3004, 0, 0.5227], ["Cu", "4i", 0.4173, 0, 0.4094], ["Te", "4i", 0.2034, 0, 0.6993], ["Te", "4i", 0.4782, 0, 0.7513]], "relaxed_in": "r²SCAN", "starting_structure": "a measured one from the Crystallography Open Database"}, "values": {"stable_charges": null, "transition_levels": null, "formation_energy_with_fermi_level_at_valence_band_top_eV": null, "formation_energy_with_fermi_level_in_mid_gap_eV": null}, "ground_state": {"method": "r²SCAN", "program": "our DFT code", "energy_above_hull_meV_per_atom": 20, "magnetic_order": "none"}, "notes_on_the_results": {"notes": ["Charges from +2 to −2 were calculated, in a supercell of 48 atoms whose images lie 9.8 Å apart. There, at one mean-value k-point, away from Γ, VASP relaxed 17 defect structures with PBEsol, and then, with r²SCAN, the best at each charge that the defect held. A relaxation stops, often at its first step in the second functional, once it is predicted to gain under 4 meV more in the first or 8 meV in the second, and that gain is counted. One that runs out of steps may have up to 50 meV left. The size correction (after Kumagai and Oba) uses a static permittivity taken as 10 to 20 by axis. In our DFT code's perturbation theory with r²SCAN a polar vibration is too near zero in frequency to fix the permittivity, and that vibration is taken as real and very soft. Of three sites it is on the one that is lowest at a charge of 0, by 0.55 and 0.66 eV in PBEsol. Its other charges were started only there, and on another site its levels may differ.", "The defect's levels aren't settled, since at a charge of 0, −1 and −2 the whole cell rearranged. Started from the same rearrangement, the perfect supercell gains nothing that matters in PBEsol, so the rearrangement is the defect's own, and reaches too far for this cell.", "These further numbers aren't settled. States at a charge of 0 and −2 aren't counted, since the whole cell rearranged. If they are counted, then by r²SCAN's own states, at 0 and −2, (0/−2) lies 0.25 eV below the conduction-band bottom. In PBEsol the perfect supercell rearranges too, and falls by 0.26 eV, so a rearranged cell's energy may include a gain that isn't the defect's. The formation energy in mid-gap is then 1.21 eV, under the conditions of growth that favour the defect most.", "The test by which the rearrangement is called the defect's own counts from a perfect supercell that had already rearranged with no defect. By PBEsol, that cell's atoms had moved by 0.28 Å in the root mean square, and it had fallen by 0.26 eV (5 meV per atom). So at the search's rough settings the crystal itself isn't stable, and the rearrangement may not be the defect's own."]}, "run_times": {"this_property": ["Our DFT code, r²SCAN single point (12 atoms, 36 k-points): 8 s on 4 vCPUs (Intel Xeon 6975P-C).", "Our DFT code, HSE06 single point with band energies (12 atoms, 60 k-points, bands at 3 k-points): 1.7 min on 16 vCPUs (AMD EPYC 9R45).", "Our DFT code, HSE06 single point (12 atoms, 60 k-points): 71 s on 16 vCPUs (AMD EPYC 9R45).", "Our DFT code, r²SCAN single point with band energies (12 atoms, 80 k-points, bands at 4 k-points): 5 s on 16 vCPUs (Intel Xeon).", "Our DFT code, r²SCAN DFPT Γ-point phonons, permittivity and Born charges with their ground state (12 atoms, 96 k-points, further k-points of its own for the field's response): 2.1 min on 16 vCPUs (Intel Xeon).", "pydefect, finite-size charge corrections, 13 runs: 2 to 3 s each on 4 vCPUs, summing to 36 s.", "Its runs, timed or not, include those on the perfect crystal, and any on an element, but not those behind its hull of competing phases."]}}